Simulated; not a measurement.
{"formula": "Ba3Sr5MnTi7O24", "space_group": "Cm", "property": "refractive index and optical absorption", "method": {"name": "r²SCAN+U by independent particles, moved to HSE06's gap, without excitons, local fields, phonons or spin–orbit coupling", "program": "dft", "known_error": "We have no test on magnets, and in our tests on 54 other crystals with direct gaps over 1.2 eV, it missed the refractive index measured below the gap by 3% on average."}, "notes": ["In a magnet one shift for all transitions is crude, and those within an ion's own shell, which colour many such crystals, are missing.", "The onsets share the error of HSE06's gap. In our tests on 44 magnetic insulators of 3d metals, HSE06 missed the measured gap, mostly an edge of absorption, by 0.7 eV on average, and was usually too wide.", "The remaining notes are on the crystal's structure and ground state.", "In our tests on oxides, the gap in r²SCAN with a U missed measured ones by 0.5 eV on average, and was about as often too wide as too narrow.", "r²SCAN+U can choose the wrong magnetic order, or give one to a crystal that really has none."], "structure": {"cell": {"a": 11.121, "b": 11.115, "c": 7.882, "beta": 89.94}, "sites": [["Ba", "2a", 0, 0, 0], ["Ba", "4b", 0.2473, 0.2482, -0.0009], ["Sr", "2a", -0.002, 0, 0.494], ["Sr", "2a", 0.4966, 0, 0.4961], ["Sr", "2a", 0.4945, 0, -0.0036], ["Sr", "4b", 0.2463, 0.2493, 0.4949], ["Mn", "2a", 0.2479, 0, 0.25], ["Ti", "2a", 0.2472, 0, 0.7369], ["Ti", "2a", 0.7447, 0, 0.2476], ["Ti", "2a", 0.7446, 0, 0.7409], ["Ti", "4b", 0.4951, 0.2476, 0.2487], ["Ti", "4b", 0.4957, 0.2492, 0.7409], ["O", "2a", 0.2513, 0, 0.4978], ["O", "2a", 0.253, 0, 0.0093], ["O", "2a", 0.7459, 0, 1.0043], ["O", "2a", 0.7492, 0, 0.5019], ["O", "4b", 0.1232, 0.3761, 0.2581], ["O", "4b", 0.1234, 0.3764, 0.7464], ["O", "4b", 0.1257, 0.125, 0.7431], ["O", "4b", 0.1275, 0.1226, 0.2593], ["O", "4b", 0.3745, 0.3738, 0.2587], ["O", "4b", 0.3748, 0.3739, 0.7448], ["O", "4b", 0.3744, 0.122, 0.2568], ["O", "4b", 0.376, 0.123, 0.7463], ["O", "4b", 0.4991, 0.2461, 1.0038], ["O", "4b", 0.4997, 0.2484, 0.5011]], "relaxed_in": "r²SCAN+U (U = 1.7 eV on Mn and 1.4 eV on Ti)", "starting_structure": "a calculated one from the Materials Project"}, "values": {"refractive_index_at_long_wavelengths": 2.24, "electronic_permittivity": 5.04, "refractive_index_at_589_nm": 2.34, "refractive_index_at_589_nm_by_polarisation": {"at 33° from c": 2.33, "along b": 2.34, "at 33° from a": 2.34}, "birefringence_at_long_wavelengths": 0.012, "birefringence_at_589_nm": 0.015, "abbe_number": 18, "onset_of_direct_absorption_at_1_per_μm_eV": 3.54, "onset_above_band_gap_eV": 0.36, "onset_of_direct_absorption_at_10_per_μm_eV": 3.97, "direct_absorption_at_589_nm_per_μm": 0, "efficiency_of_an_ideal_solar_cell_0.5_μm_thick_by_direct_absorption_percent": 1.1}, "ground_state": {"method": "r²SCAN+U", "program": "dft", "energy_above_hull_meV_per_atom": 14, "magnetic_order": "antiferromagnetic"}, "notes_on_the_results": {"notes": ["Every transition is moved up by 1.11 eV, which makes the least direct gap 3.17 eV, as in HSE06. That is also its band gap. The calculated cell, of 80 atoms, is nearly 8 copies of a smaller one, whose bands it folds together, so the least direct gap here may be an indirect gap of that smaller cell.", "The transition across r²SCAN+U's least direct gap is forbidden or nearly so: its Kane energy 2|p|²/m is under 0.01 eV. The first transition at that point whose mean Kane energy is 1 eV or more lies 0.81 eV higher.", "Direct absorption that is under 1 per μm, but can still matter in a thick piece, begins at the least direct gap of 3.17 eV.", "The polarisations' onsets lie close together: their spread, from where one reaches 1 per μm to where all do, is 0.06 eV.", "Up to 10 eV, the mean ε₂, smoothed by 0.1 eV, has peaks of 8.4 at 5.7 eV and 3.8 at 9.1 eV.", "Sunlight (AM1.5G) offers 1.1 mA/cm² above the band gap of 3.17 eV, of which a film 500 nm thick on a mirror, with no reflection at its front, absorbs 0.4. With only the radiative loss of a perfect absorber with that gap, a film's efficiency would be 1.1%."]}, "run_times": {"this_property": ["HSE06 single point with band energies (80 atoms, 6 k-points, bands at 3 k-points, spin-polarised): 3.3 min on 32 vCPUs (AMD EPYC).", "r²SCAN+U single point with independent-particle optics (80 atoms, 48 k-points, 24-point k-mesh for the optics, 701 bands, k·p interpolation between the k-points, spin-polarised): 12 min on 16 vCPUs (AMD EPYC).", "r²SCAN+U single point with independent-particle optics (80 atoms, 48 k-points, 1 k-point for the optics, 268 empty bands, spin-polarised): 9.6 min on 16 vCPUs (AMD EPYC).", "Together these used 7.6 vCPU-hours."]}}